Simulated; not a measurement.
{"formula": "C10H13N3O3", "space_group": "P2_1", "property": "spin–orbit splittings at the band edges", "method": {"name": "r²SCAN with spin–orbit coupling", "program": "dft", "known_error": "In our tests on 11 semiconductors with no atom heavier than tellurium, r²SCAN's split-off energies were typically 5% under the measured ones (in Carrier and Wei, arXiv:cond-mat/0403409), while its gaps are usually too narrow, and its spin splittings have had only one test against measurement (Sakano et al., arXiv:1205.3005)."}, "notes": ["The bands, and so the gap, were made self-consistent with spin–orbit coupling, with no atom moved.", "Coordinates of k are in the reciprocal axes of the conventional cell."], "caution": "The crystal's structure or ground state is in some doubt; see the notes after the results.", "values": {"r²SCAN_gap_without_the_coupling_eV": 1.83, "r²SCAN_gap_with_the_coupling_eV": 1.83, "valence_top_at": "zone-boundary point k = (0.5, 0, −0.5)", "conduction_bottom_at": "near k = (0.5, 0, −0.25)", "valence_spin_splitting_meV": 0, "valence_spin_splitting_coefficient_α_eV_Å": "under 0.05", "conduction_spin_splitting_meV": 0}, "structure": {"cell": {"a": 4.757, "b": 12.32, "c": 8.478, "beta": 96.3}, "sites": [["C", "2a", 0.0435, 0, 0.1782], ["C", "2a", 0.0404, 0.056, 0.035], ["C", "2a", 0.0489, 0.1447, 0.7011], ["C", "2a", 0.1553, 0.2077, 0.5679], ["C", "2a", 0.224, 0.9118, 0.2127], ["C", "2a", 0.2131, 0.0229, 0.9238], ["C", "2a", 0.2677, 0.2998, 0.1264], ["C", "2a", 0.3882, 0.8758, 0.0998], ["C", "2a", 0.3787, 0.9262, 0.9491], ["C", "2a", 0.4204, 0.8895, 0.6655], ["H", "2a", 0.0884, 0.6278, 0.9857], ["H", "2a", -0.0155, 0.2134, 0.4717], ["H", "2a", 0.1281, 0.2959, 0.2201], ["H", "2a", 0.1397, 0.318, 0.0151], ["H", "2a", 0.2271, 0.8698, 0.3248], ["H", "2a", 0.2103, 0.2903, 0.6077], ["H", "2a", 0.2019, 0.9165, 0.6479], ["H", "2a", 0.3421, 0.1705, 0.5265], ["H", "2a", 0.3687, 0.2205, 0.1187], ["H", "2a", 0.4302, 0.8073, 0.6182], ["H", "2a", 0.452, 0.092, 0.7606], ["H", "2a", 0.513, 0.8032, 0.1238], ["H", "2a", 0.5494, 0.9429, 0.5996], ["O", "2a", 0.1212, 0.4886, 0.578], ["O", "2a", 0.2008, 0.647, 0.2731], ["O", "2a", 0.2885, 0.616, 0.7387], ["N", "2a", 0.1319, 0.5368, 0.7069], ["N", "2a", 0.2506, 0.0874, 0.791], ["N", "2a", 0.4749, 0.3847, 0.1658]], "relaxed_in": "r²SCAN+rVV10", "starting_structure": "a measured one from the Crystallography Open Database"}, "ground_state": {"method": "r²SCAN+rVV10", "program": "dft", "energy_above_hull_meV_per_atom": 283, "magnetic_order": "none"}, "notes_on_the_results": {"notes": ["Without the coupling, neither edge is a threefold level that lies clear of the other bands, so no split-off energy is given.", "Spins at the valence edge: the band's two branches lie within 1 meV of each other. Near the zone-boundary point k = (0.5, 0, −0.5) they have no splitting that is linear in k, or one with a coefficient under 0.05 eV Å.", "Spins at the conduction edge: the band's two branches lie within 1 meV of each other. The edge lies 0.186 Å⁻¹ from the zone-boundary point k = (0.5, 0, 0), where time reversal makes them meet, and 3.4 meV lower than the band there. That is more than the splitting, so the edge has been moved by something else, and no linear coefficient describes it.", "The remaining notes are on the crystal's structure and ground state.", "Its volume ends 9% smaller than in the measured structure from which it began. The calculation leaves out thermal and zero-point expansion.", "In our tests on crystals of molecules, so narrow a gap in r²SCAN+rVV10 was typically 25 to 40% narrower than HSE06's, which may itself be too narrow."]}, "run_times": {"this_property": ["r²SCAN single point, 2 runs (58 atoms): 14 s (20 k-points) and 19 s (96 k-points) on 16 vCPUs.", "r²SCAN single point with band energies, 3 runs (58 atoms, 20 k-points): from 16 s (bands at 30 k-points) to 32 s (bands at 79 k-points) on 16 vCPUs (AMD EPYC), summing to 69 s.", "r²SCAN+SOC single point with band energies (58 atoms, 20 k-points, with a search for the band edges over many further k-points): 1.8 min on 16 vCPUs (AMD EPYC).", "Together these used 55 vCPU-minutes."]}}